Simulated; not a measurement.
{"formula": "Pd(NO3)2", "space_group": "P2_1/c", "property": "surface energy and band edges", "of": {"face": "(1 0 -1)", "termination": "half a plane of O, with N at 0.97 Å, O at 1.40 Å, half a plane of O at 1.62 Å, half a plane of O at 2.23 Å, Pd at 3.05 Å, N at 3.20 Å, O at 3.63 Å, half a plane of O at 3.85 Å and 2 O at 4.47 Å beneath it as cut"}, "method": {"name": "r²SCAN+rVV10 on a slab, with HSE06 for the band edges that are marked so", "program": "dft", "known_error": "In our tests on ten faces, ionisation energies were on average 0.4 eV off in HSE06 and 0.8 in r²SCAN, and up to 1.1 and 1.7 too low (MgO), and seven faces' affinities 0.3 and 0.4 eV off on average, and up to 0.9 and 1.2; the surface energy is untested."}, "notes": ["Layers, chains or molecules can stay where the learned potential left them, with forces under the limit, so the outer atoms' moves are unsure.", "The cut isn't flat, but goes round some atoms.", "The cut breaks 4.2 Pd–O (2.02 Å) bonds per nm², for the two new faces together.", "The slab is bare and stoichiometric. A learned potential (PET-OMat) chose its cut and starting positions, from which r²SCAN+rVV10 relaxed it, with its middle held. A reconstruction may have been missed.", "The remaining notes are on the crystal's structure and ground state.", "In our tests on compounds of Rh, Ir, Pd, Pt or Au with oxygen or a halogen, the gap in r²SCAN+rVV10 was typically 30 to 50% narrower than HSE06's, which may itself be too wide."], "caution": "Some of these results are doubtful; see the notes after them.", "structure": {"cell": {"a": 4.61, "b": 5.93, "c": 8.138, "beta": 108.53}, "sites": [["Pd", "2a", 0, 0, 0], ["N", "4e", 0.2939, 0.1848, 0.328], ["O", "4e", 0.031, 0.1935, 0.2099], ["O", "4e", 0.3315, 0.1919, 0.9614], ["O", "4e", 0.5015, 0.0684, 0.3171]], "relaxed_in": "r²SCAN+rVV10", "starting_structure": "a calculated one from the Materials Project", "slab": {"atoms": 90, "thickness_A": 22.3, "surface_cell": {"a": 5.93, "b": 7.98, "gamma": 90.0}}}, "values": {"surface_energy_J_per_m2": 0.35, "ionisation_energy_eV": 7.1, "electron_affinity_eV": 5.26, "ionisation_energy_hse06_eV": 8.21, "electron_affinity_hse06_eV": 4.67, "gap_at_face_eV": 1.84, "tensile_surface_stress_averaged_over_directions_N_per_m": 0.1, "outer_atoms_move_out_from_slab_middle_A": {"O": -0.52}}, "ground_state": {"method": "r²SCAN+rVV10", "program": "dft", "energy_above_hull_meV_per_atom": 0, "magnetic_order": "none"}, "notes_on_the_results": {"notes": ["Relaxing moves O atoms by up to 2.6 Å, so the values are of a face that has rearranged, and may no longer end as it was cut."]}, "run_times": {"this_property": ["The learned potential PET-OMat, first guess at the structure, which DFT may not use (18 atoms): 16 s on 4 vCPUs (AMD EPYC).", "The learned potential PET-OMat, screening and relaxations of candidate slabs, 3 runs (at most 128 atoms): from 2.9 min (1 face) to 8.6 min (13 faces) on 16 vCPUs (Intel Xeon), summing to 14 min.", "r²SCAN+rVV10 relaxation in a fixed cell, 6 runs (cell with vacuum): from 20 s (90 atoms, 6 k-points, 2 steps) to 76 s (90 atoms, 9 k-points, 7 steps) on 16 vCPUs (AMD EPYC), summing to 4.2 min.", "r²SCAN+rVV10 single point, 8 runs (cell with vacuum): from 15 s (54 atoms, 6 k-points) to 38 s (90 atoms, 12 k-points) on 16 vCPUs (AMD EPYC), summing to 3.4 min.", "r²SCAN+rVV10 single point, 4 runs: from 9 s (18 atoms, 72 k-points) to 22 s (36 atoms, 9 k-points, cell with vacuum) on 4 vCPUs (AMD EPYC), summing to 53 s.", "r²SCAN+rVV10 single point with band energies, 3 runs (cell with vacuum): from 58 s to 99 s (both of those: 90 atoms, 12 k-points, bands at 22 k-points) on 16 vCPUs (AMD EPYC), summing to 3.8 min.", "r²SCAN+rVV10 single point with band energies, 2 runs (18 atoms, bands at 1 k-point): 7 s (54 k-points) and 7 s (36 k-points) on 4 vCPUs (AMD EPYC).", "HSE06 single point with band energies (18 atoms, 54 k-points, bands at 1 k-point): 30 s on 16 vCPUs (AMD EPYC).", "HSE06 single point, 3 runs (cell with vacuum): from 4.8 min (36 atoms, 9 k-points) to 15 min (54 atoms, 6 k-points) on 16 vCPUs (AMD EPYC), summing to 32 min.", "Together these used 15 vCPU-hours.", "These runs were for 3 cuts of its faces together."]}}